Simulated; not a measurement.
{"formula": "Ba3EuPa2O9", "space_group": "C2", "property": "band gap", "method": {"name": "HSE06, without phonons or spin–orbit coupling", "program": "our DFT code", "known_error": "In our tests on three rock-salt chalcogenides of divalent europium, HSE06's gap was 1 to 1.5 eV narrower than the measured one, and we have no test on its other compounds."}, "notes": ["The least direct gap is taken within one spin.", "With divalent europium this gap depends on the code: VASP's is usually about 0.3 eV narrower than our DFT code's.", "Spin–orbit coupling, which is left out, may narrow this gap, as it does those of UO₃'s forms by 0.4 to 1.0 eV (Wei et al., 2025).", "Without it, HSE06's gaps for four of those are 0.3 to 1.3 eV wider than the measured ones.", "HSE06 with spin–orbit coupling isn't set up here for magnets.", "Coordinates of k are in the reciprocal axes of the conventional cell.", "The remaining notes are on the crystal's structure and ground state.", "Few compounds of Pa have been made, so a missing competing phase is likelier than usual.", "r²SCAN can make the volume of a compound of divalent Eu 5% too small.", "r²SCAN puts europium's filled 4f states too high, so the real gap may be much wider than r²SCAN's.", "r²SCAN can choose the wrong magnetic order, or give one to a crystal that really has none."], "caution": "The crystal's structure or ground state is in some doubt; see the notes after the results.", "values": {"band_gap_eV": 1.48, "gap_type": "indirect, but nearly direct", "valence_top_at": "zone-boundary point k = (1, 0, 0)", "conduction_bottom_at": "zone-boundary point k = (0.5, 0.5, −0.5)", "least_direct_gap_eV": 1.5, "least_direct_gap_at": "zone-boundary point k = (0.5, 0.5, −0.5)", "band_gap_with_spin_orbit_eV": null}, "structure": {"cell": {"a": 10.723, "b": 6.311, "c": 7.748, "beta": 90.73}, "sites": [["Ba", "2a", 0, 0, 0], ["Ba", "4c", 0.1591, 0.4852, 0.6594], ["Eu", "2b", 0, 0.9777, 0.5], ["Pa", "4c", 0.1718, 0.4909, 0.1646], ["O", "2a", 0, 0.5688, 0], ["O", "4c", 0.0688, 0.2618, 0.3103], ["O", "4c", 0.1331, 0.7245, 0.3549], ["O", "4c", 0.1567, 0.9009, 0.7183], ["O", "4c", 0.2153, 0.2444, 0.9659]], "relaxed_in": "r²SCAN", "starting_structure": "a guess, made by putting other elements into another crystal's structure, and relaxing or resizing it with learned potentials"}, "ground_state": {"method": "r²SCAN", "program": "our DFT code", "energy_above_hull_meV_per_atom": 0, "band_gap_eV": 0.08, "band_gap_with_spin_orbit_eV": 0.0, "magnetic_order": "ferromagnetic", "kind_of_order_is_decided_in_this_method": false}, "notes_on_the_results": {"notes": ["Both edges belong to the majority spin.", "The remaining notes are on the crystal's structure and ground state.", "The crystal's relaxation began in space group P1 with 15 atoms in the primitive cell, and ended within 0.03 Å of the higher symmetry of space group C2.", "The magnetic order is undecided, since the lowest states are too close to rank with confidence."]}, "run_times": {"this_property": ["Our DFT code, HSE06 single point with band energies (15 atoms, 48 k-points, bands at 6 k-points, spin-polarised): 12 min on 16 vCPUs (Intel Xeon)."]}}